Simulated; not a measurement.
{"formula": "WAl4", "space_group": "Cm", "property": "relaxed structure and ground state", "method": {"name": "PBEsol", "program": "dft", "in_general": "The crystal is relaxed with density functional theory in a plane-wave PAW code, using PBEsol, a GGA functional, with spin. DFT starts from a learned potential's guess (PET-MAD or PET-OMat) where that lies near the starting structure, and from the starting structure too where the guess goes far. A few collinear magnetic orders are tried wherever a moment survives, and the relaxation keeps the starting symmetry unless such an order lowers it. All this is at 0 K, for perfectly ordered crystals, without zero-point energy, spin–orbit coupling, a Hubbard U or long-range dispersion forces."}, "values": {"volume_Å3_per_atom": 15.84, "density_g_per_cm3": 6.12, "formation_energy_eV_per_atom": -0.139, "band_gap_eV": 0.0, "magnetic_order": "none"}, "structure": {"cell": {"a": 5.243, "b": 17.684, "c": 5.203, "beta": 99.91}, "sites": [["W", "2a", 0, 0, 0], ["W", "4b", 0.162, 0.3633, 0.6636], ["Al", "2a", 0.4873, 0, 0.8416], ["Al", "2a", 0.8455, 0, 0.4808], ["Al", "4b", 0.1761, 0.1182, 0.7769], ["Al", "4b", 0.3046, 0.2348, 0.4127], ["Al", "4b", 0.3117, 0.3761, 0.1864], ["Al", "4b", 0.3336, 0.0771, 0.3047], ["Al", "4b", 0.4681, 0.2497, 0.9221]], "relaxed_in": "PBEsol", "starting_structure": "a calculated one from the Materials Project", "before_relaxation": {"space_group": "Cm", "cell": {"a": 5.238, "b": 17.684, "c": 5.199, "beta": 99.7}, "sites": [["W", "2a", 0, 0, 0], ["W", "4b", 0.1607, 0.3634, 0.6632], ["Al", "2a", 0.486, 0, 0.8409], ["Al", "2a", 0.8436, 0, 0.4792], ["Al", "4b", 0.1753, 0.1183, 0.7773], ["Al", "4b", 0.2987, 0.2342, 0.4128], ["Al", "4b", 0.3148, 0.3754, 0.1868], ["Al", "4b", 0.3345, 0.077, 0.3039], ["Al", "4b", 0.4672, 0.2497, 0.9216]]}}, "notes_on_the_results": {"notes": ["Relaxed WAl₄: space group Cm, 15 atoms in the primitive cell, 15.84 Å³ per atom, 6.12 g/cm³", "Neighbours: W1 has 10 Al at 2.54 to 2.82 Å and 2 W at 3.31 Å. W2 has 11 Al at 2.54 to 2.83 Å and 1 W at 3.31 Å. Al1 and Al2 have 9 Al at 2.64 to 3.17 Å and 4 W at 2.67 to 2.83 Å. Al3 has 3 W (1 at 2.63, 1 at 2.68 and 1 at 2.73 Å) and 8 Al at 2.64 to 3.10 Å. Al4 has 9 Al at 2.65 to 3.30 Å and 2 W at 2.72 and 2.79 Å. Al5 has 3 W (1 at 2.65, 1 at 2.71 and 1 at 2.74 Å) and 10 Al at 2.66 to 3.33 Å. Al6 has 2 W at 2.54 Å and 10 Al at 2.73 to 3.17 Å [distorted icosahedron]. Al7 has 9 Al at 2.62 to 3.04 Å and 2 W at 2.70 and 2.77 Å.", "Formation energy: −0.139 eV per atom, from bcc W (space group Im-3m) and fcc Al (space group Fm-3m).", "Magnetism: no moments survive from a start with parallel spins.", "Band gap (PBEsol): none, so it is a metal. The density of states at the Fermi level, averaged over about 0.1 eV, is 0.38 per eV per atom."]}, "run_times": {"this_calculation": ["PBEsol single point, 2 runs (15 atoms): 9 s (162 k-points, light settings) and 10 s (40 k-points, spin-polarised) on 4 vCPUs (AMD EPYC).", "PBEsol single point, 2 runs (15 atoms): 7 s (162 k-points, spin-polarised, light settings) and 11 s (400 k-points) on 16 vCPUs (Intel Xeon).", "PBEsol relaxation (15 atoms, 216 k-points, 6 steps): 31 s on 16 vCPUs (AMD EPYC).", "PBEsol single point with band energies (15 atoms, 224 k-points, bands at 346 k-points): 31 s on 16 vCPUs (AMD EPYC).", "Together these used 23 vCPU-minutes."]}}